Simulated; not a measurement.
{"material": "amorphous Mg₂Ta₂O₇ on SiGe", "family": "amorphous insulators on silicon, germanium and other cubic channels", "design": {"channel": "SiGe", "host": "Mg", "guest": "Ta", "share": 0.5, "nitrogen": 0}, "what": "one cell of amorphous Mg₂Ta₂O₇", "formula": "Mg20Ta20O70", "method": "Quenched from the melt with the learned potential PET-MAD, which also gave the vibrations, and relaxed with its cell in r²SCAN (our DFT code). The gap with vibrations is from one snapshot, so its difference from the gap at rest is noisy. A gap is at Γ. It passes over one filled level for every 20 anions, and up to as many empty ones that are spread over fewer than ten atoms. The optical permittivity is from r²SCAN in VASP.", "check_against_measurements": {"summary": "This method failed its check, against internal photoemission from one group on 12 channels and photoemission from seven groups on silicon. Between channels, a change in the insulator's conduction edge over the channel's valence edge was 0.68 eV off (root mean square), where 0.5 was allowed and predicting no change gives 0.70. A change of insulator was 0.69 eV off for electrons, against 0.64, and 0.87 for holes, against 0.92. Without silica, both were about twice as far off as predicting no change. Against internal photoemission, the conduction edges of insulators other than silica lay 0.5 eV too low on silicon, on average, and 0.5 eV too high on germanium. Barriers for holes were 0.7 eV too high on average, and Al₂O₃'s and HfO₂'s on silicon 0.9 to 2.3 eV too high. Nine of the alloy channels weren't compared, SiGe among them. The channel's gap, which the barrier for electrons subtracts, is unchecked, as are the density, the permittivity and the bonds.", "properties": {}}, "caveats": ["By our own rule, a cell is partly crystallised if its cations' strongest Bragg peak is over half a perfect crystal's. Glassy ones have 0.15 to 0.4 of it, and some lie between.", "The hybrid's gaps of these glasses can miss those of real films by about 2 eV either way. Silica's is 9.9 eV against a measured 8.9 (Afanas'ev and Stesmans, 2000)."], "quench_ps": 15.0, "partly_crystallised": false, "density_g_cm3": 6.091, "optical_permittivity_zz": 3.552, "gap_ev": {"r2scan": 3.907, "hse06": 5.003, "dielectric_dependent_pbe0": 6.074, "dielectric_dependent_pbe0_with_vibrations": 6.008}, "cations": {"Mg": {"anions_around": 4.8, "median_bond_angstrom": 2.03}, "Ta": {"anions_around": 5.9, "median_bond_angstrom": 1.982}}, "largest_force_left_ev_angstrom": 0.046, "structure_from_learned_potential": {"lattice_angstrom": [[11.261, 0.0, 0.0], [0.0, 11.261, 0.0], [0.0, 0.0, 11.261]], "sites_fractional": [["Ta", 0.7519, 0.5182, 0.3582], ["O", 0.8276, 0.0857, 0.6262], ["O", 0.0475, 0.9858, 0.6856], ["Ta", 0.7576, 0.837, 0.2543], ["Mg", 0.344, 0.8651, 0.8452], ["Ta", 0.72, 0.5141, 0.8953], ["O", 0.2859, 0.4101, 0.6656], ["Mg", 0.3532, 0.744, 0.5322], ["Mg", 0.7754, 0.0352, 0.7941], ["O", 0.3362, 0.9662, 0.3433], ["Mg", 0.5848, 0.5193, 0.6179], ["O", 0.5302, 0.1547, 0.3622], ["O", 0.6926, 0.6782, 0.322], ["Mg", 0.1239, 0.9674, 0.5197], ["Mg", 0.8587, 0.9185, 0.5805], ["Mg", 0.3277, 0.2994, 0.2404], ["O", 0.8623, 0.3266, 0.668], ["O", 0.5175, 0.6769, 0.6518], ["Mg", 0.4526, 0.5988, 0.9836], ["O", 0.2646, 0.6018, 0.5829], ["O", 0.6753, 0.911, 0.8781], ["O", 0.4379, 0.0106, 0.9277], ["O", 0.2798, 0.1838, 0.0732], ["Ta", 0.138, 0.0956, 0.7756], ["O", 0.8079, 0.9844, 0.2042], ["O", 0.78, 0.1446, 0.3848], ["Mg", 0.1317, 0.8423, 0.0262], ["O", 0.6626, 0.2759, 0.5512], ["O", 0.1736, 0.9004, 0.8591], ["O", 0.4844, 0.0726, 0.5614], ["O", 0.9121, 0.7588, 0.2351], ["O", 0.2893, 0.451, 0.3057], ["O", 0.4566, 0.2486, 0.6661], ["O", 0.6582, 0.6659, 0.8488], ["Ta", 0.8349, 0.2252, 0.5202], ["Ta", 0.1054, 0.1523, 0.0957], ["O", 0.612, 0.9377, 0.3114], ["O", 0.2368, 0.7783, 0.1545], ["O", 0.9523, 0.1683, 0.17], ["O", 0.0412, 0.95, 0.3683], ["Mg", 0.1888, 0.902, 0.2708], ["O", 0.103, 0.5578, 0.2236], ["O", 0.9434, 0.6097, 0.4466], ["O", 0.8128, 0.8491, 0.4238], ["Ta", 0.4829, 0.9775, 0.4104], ["Ta", 0.158, 0.2348, 0.4391], ["O", 0.0852, 0.2412, 0.7396], ["O", 0.5587, 0.0505, 0.1025], ["Ta", 0.4393, 0.1632, 0.0315], ["O", 0.0745, 0.6413, 0.7022], ["Mg", 0.6108, 0.3843, 0.1502], ["O", 0.3038, 0.0911, 0.7645], ["O", 0.0107, 0.2924, 0.0028], ["Mg", 0.429, 0.3772, 0.7812], ["O", 0.6552, 0.8097, 0.1134], ["O", 0.1999, 0.1187, 0.5433], ["Ta", 0.5026, 0.2513, 0.5008], ["O", 0.6053, 0.4976, 0.0166], ["O", 0.0482, 0.6919, 0.9987], ["O", 0.3615, 0.5771, 0.1231], ["O", 0.3372, 0.2795, 0.4333], ["O", 0.8371, 0.1046, 0.9371], ["O", 0.8522, 0.5444, 0.7657], ["Mg", 0.9598, 0.6117, 0.132], ["O", 0.1488, 0.7463, 0.3653], ["O", 0.0975, 0.1002, 0.9359], ["O", 0.7179, 0.5731, 0.5282], ["O", 0.3508, 0.6317, 0.3905], ["O", 0.7192, 0.248, 0.1343], ["Mg", 0.7047, 0.2895, 0.7424], ["Ta", 0.9899, 0.7648, 0.4007], ["Ta", 0.5732, 0.9032, 0.0049], ["Ta", 0.2297, 0.5455, 0.7506], ["O", 0.4728, 0.7809, 0.942], ["O", 0.8543, 0.577, 0.9844], ["Mg", 0.6641, 0.745, 0.489], ["Ta", 0.5954, 0.7859, 0.7473], ["O", 0.362, 0.5192, 0.8562], ["Mg", 0.8697, 0.5011, 0.594], ["O", 0.8645, 0.5034, 0.2358], ["Mg", 0.9775, 0.35, 0.8183], ["O", 0.4779, 0.9129, 0.7307], ["O", 0.2622, 0.7169, 0.7844], ["O", 0.9935, 0.1944, 0.4488], ["Mg", 0.9249, 0.0678, 0.311], ["Ta", 0.851, 0.2324, 0.0325], ["O", 0.4748, 0.4318, 0.5143], ["Mg", 0.009, 0.4731, 0.3508], ["O", 0.9573, 0.7911, 0.8051], ["O", 0.0895, 0.4906, 0.8458], ["O", 0.5011, 0.8318, 0.4847], ["O", 0.4723, 0.2822, 0.1432], ["O", 0.6327, 0.1302, 0.7762], ["O", 0.4598, 0.2391, 0.8892], ["O", 0.6122, 0.436, 0.7682], ["Ta", 0.2576, 0.6275, 0.2369], ["O", 0.8573, 0.3938, 0.4444], ["O", 0.1361, 0.4022, 0.4702], ["O", 0.1695, 0.212, 0.2695], ["Ta", 0.9748, 0.6327, 0.8586], ["Ta", 0.3102, 0.4749, 0.4743], ["Mg", 0.6714, 0.1091, 0.2464], ["O", 0.7935, 0.3471, 0.9083], ["O", 0.6281, 0.4267, 0.3133], ["O", 0.0026, 0.8187, 0.5626], ["Ta", 0.4733, 0.0915, 0.7436], ["O", 0.2328, 0.8573, 0.5991], ["O", 0.1199, 0.9919, 0.1318], ["O", 0.7157, 0.8342, 0.6475], ["Ta", 0.1184, 0.8104, 0.716]]}, "structure_after_r2scan": {"lattice_angstrom": [[11.22, 0.039, -0.208], [0.039, 11.26, 0.008], [-0.208, 0.008, 11.28]], "sites_fractional": [["Ta", 0.7514, 0.5219, 0.3569], ["O", 0.8285, 0.0883, 0.6296], ["O", 0.0468, 0.9831, 0.6783], ["Ta", 0.7557, 0.8426, 0.2557], ["Mg", 0.3454, 0.8641, 0.8394], ["Ta", 0.7168, 0.5164, 0.8958], ["O", 0.2845, 0.4068, 0.665], ["Mg", 0.3598, 0.7414, 0.5369], ["Mg", 0.7743, 0.0317, 0.7961], ["O", 0.3312, 0.9652, 0.3476], ["Mg", 0.5881, 0.521, 0.6138], ["O", 0.5247, 0.1543, 0.3632], ["O", 0.6924, 0.6832, 0.3219], ["Mg", 0.1347, 0.9621, 0.5166], ["Mg", 0.871, 0.9214, 0.5849], ["Mg", 0.3303, 0.2957, 0.2437], ["O", 0.8641, 0.33, 0.6711], ["O", 0.5174, 0.677, 0.6493], ["Mg", 0.4483, 0.6024, 0.9878], ["O", 0.2658, 0.6012, 0.585], ["O", 0.6732, 0.9076, 0.8777], ["O", 0.4445, 0.0151, 0.9194], ["O", 0.2805, 0.1732, 0.0796], ["Ta", 0.1382, 0.0932, 0.7715], ["O", 0.803, 0.991, 0.2083], ["O", 0.777, 0.1484, 0.3875], ["Mg", 0.1331, 0.8406, 0.021], ["O", 0.6635, 0.279, 0.5532], ["O", 0.1756, 0.9016, 0.8562], ["O", 0.4877, 0.0719, 0.5628], ["O", 0.9096, 0.7622, 0.2334], ["O", 0.2883, 0.4491, 0.3061], ["O", 0.457, 0.248, 0.6675], ["O", 0.653, 0.6697, 0.8509], ["Ta", 0.8368, 0.2273, 0.5231], ["Ta", 0.1041, 0.1493, 0.0935], ["O", 0.6103, 0.9373, 0.314], ["O", 0.2355, 0.778, 0.1562], ["O", 0.9527, 0.1691, 0.1701], ["O", 0.041, 0.9518, 0.368], ["Mg", 0.1837, 0.9019, 0.2682], ["O", 0.1007, 0.5592, 0.2238], ["O", 0.9444, 0.61, 0.4425], ["O", 0.8183, 0.8521, 0.4257], ["Ta", 0.4817, 0.9774, 0.4118], ["Ta", 0.1587, 0.2327, 0.4371], ["O", 0.0839, 0.2392, 0.7347], ["O", 0.5549, 0.0479, 0.1052], ["Ta", 0.438, 0.1629, 0.0322], ["O", 0.0719, 0.6357, 0.6991], ["Mg", 0.609, 0.3862, 0.1477], ["O", 0.3035, 0.0923, 0.7588], ["O", 0.0084, 0.2884, 0.0018], ["Mg", 0.4341, 0.3781, 0.7813], ["O", 0.6609, 0.8082, 0.1112], ["O", 0.2018, 0.116, 0.5414], ["Ta", 0.5027, 0.2485, 0.5047], ["O", 0.6043, 0.5003, 0.0147], ["O", 0.0455, 0.6916, 0.9992], ["O", 0.3593, 0.5762, 0.1253], ["O", 0.3358, 0.2798, 0.4365], ["O", 0.8355, 0.1011, 0.9414], ["O", 0.8455, 0.5497, 0.7655], ["Mg", 0.9554, 0.6151, 0.1314], ["O", 0.1499, 0.7487, 0.3648], ["O", 0.1029, 0.1027, 0.9312], ["O", 0.7199, 0.5766, 0.527], ["O", 0.3506, 0.6302, 0.3933], ["O", 0.7162, 0.2475, 0.133], ["Mg", 0.7075, 0.2911, 0.7426], ["Ta", 0.991, 0.7645, 0.3979], ["Ta", 0.5727, 0.9027, 0.0044], ["Ta", 0.2289, 0.5405, 0.75], ["O", 0.4642, 0.7846, 0.9536], ["O", 0.8561, 0.575, 0.9826], ["Mg", 0.6712, 0.749, 0.4866], ["Ta", 0.601, 0.7888, 0.7405], ["O", 0.3623, 0.5163, 0.8581], ["Mg", 0.873, 0.5035, 0.596], ["O", 0.8607, 0.5053, 0.2348], ["Mg", 0.9814, 0.3439, 0.8221], ["O", 0.4786, 0.9107, 0.7291], ["O", 0.2585, 0.7122, 0.7903], ["O", 0.9926, 0.1984, 0.4496], ["Mg", 0.9236, 0.0738, 0.3131], ["Ta", 0.8467, 0.2311, 0.0336], ["O", 0.4742, 0.4304, 0.5165], ["Mg", 0.0081, 0.4736, 0.3487], ["O", 0.9597, 0.7892, 0.7995], ["O", 0.0893, 0.4875, 0.8459], ["O", 0.5053, 0.8319, 0.4862], ["O", 0.471, 0.284, 0.1422], ["O", 0.6347, 0.1326, 0.7776], ["O", 0.4577, 0.2401, 0.8903], ["O", 0.6119, 0.4376, 0.7659], ["Ta", 0.2571, 0.6265, 0.2374], ["O", 0.8551, 0.3962, 0.4468], ["O", 0.1352, 0.4011, 0.4669], ["O", 0.1691, 0.208, 0.2686], ["Ta", 0.9753, 0.6302, 0.8563], ["Ta", 0.3086, 0.4736, 0.4755], ["Mg", 0.6661, 0.1115, 0.249], ["O", 0.7899, 0.3472, 0.9086], ["O", 0.6251, 0.4328, 0.3102], ["O", 0.01, 0.8138, 0.5602], ["Ta", 0.4742, 0.0921, 0.7468], ["O", 0.2401, 0.8544, 0.607], ["O", 0.1116, 0.9879, 0.126], ["O", 0.7231, 0.836, 0.6467], ["Ta", 0.1193, 0.8053, 0.7141]]}, "run_times": ["r²SCAN and HSE06 on the channel's crystal in our DFT code (8 atoms): 40 s on 16 vCPUs (AMD EPYC).", "melt, quench and vibrations of the glass with PET-MAD, 6 runs (110 atoms): 1,496 to 3,610 s each on 4 vCPUs (AMD EPYC).", "r²SCAN relaxation of the glass in our DFT code, 6 runs (110 atoms): 138 to 618 s each on 16 vCPUs (AMD EPYC, Intel Xeon).", "levels of the glass in our DFT code, once with HSE06 and twice with dielectric-dependent PBE0, 6 runs (110 atoms): 251 to 332 s each on 16 vCPUs (AMD EPYC).", "melt and quench of the insulator on the channel with PET-MAD, 10 runs (225 atoms): 567 to 3,404 s each on 16 vCPUs (AMD EPYC, Intel Xeon).", "r²SCAN relaxation of the stack in our DFT code, 10 runs (225 atoms): 135 to 508 s each on 16 vCPUs (AMD EPYC, Intel Xeon)."]}